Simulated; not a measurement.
{"formula": "CaV2O6", "space_group": "C2/m", "property": "point defect", "of": {"defect": "interstitial Ca"}, "method": {"name": "HSE06 supercell at one k-point, with the atoms held where r²SCAN left them after a search in PBEsol, and corrected for its size", "program": "VASP 6.6.1, with our DFT code for the band gap and the permittivities, and pydefect 0.10.1 for the correction"}, "notes": ["Charges from +2 to 0 were calculated, in a supercell of 54 atoms whose images lie 9.5 Å apart. There, at one mean-value k-point, away from Γ, VASP relaxed six defect structures with PBEsol, and then, with r²SCAN, the best at each charge that the defect held. A relaxation stops, often at its first step in the second functional, once it is predicted to gain under 4 meV more in the first or 8 meV in the second, and that gain is counted. One that runs out of steps may have up to 50 meV left. The size correction (after Kumagai and Oba) uses a static permittivity of 7.4 to 17.5 by axis.", "Only its likeliest places were calculated, so a lower one may have been missed.", "The remaining notes are on the crystal's structure and ground state.", "A crystal with this formula and space group has been made, but this one began from another, predicted structure, and needn't have the same arrangement of atoms.", "In our tests on thirteen oxides of pentavalent V, the gap in r²SCAN was from 13% narrower than the measured one to 30% wider, and more often wider."], "caution": "Some of these results are doubtful; see the notes after them.", "structure": {"cell": {"a": 10.111, "b": 3.636, "c": 7.131, "beta": 103.51}, "sites": [["Ca", "2a", 0, 0, 0], ["V", "4i", 0.2362, 0, 0.6712], ["O", "4i", 0.0901, 0, 0.7282], ["O", "4i", 0.246, 0, 0.3964], ["O", "4i", 0.36, 0, 0.874]], "relaxed_in": "r²SCAN", "starting_structure": "a calculated one from the Alexandria database"}, "values": {"stable_charges": null, "transition_levels": null}, "ground_state": {"method": "r²SCAN", "program": "our DFT code", "energy_above_hull_meV_per_atom": 0, "magnetic_order": "none"}, "notes_on_the_results": {"notes": ["VASP then ran HSE06 on three of the defect's structures and on the perfect cell, with the atoms held. Those are the states that were stable in r²SCAN or might become so, and the hybrid hasn't tested any other charge. The valence-band top is the perfect cell's highest level, moved by r²SCAN's step from its k-point to the true top, and the gap of 4.5 eV is HSE06's by our DFT code.", "Its levels in HSE06 aren't settled, since not every run finished soundly.", "Counting from the valence-band top, the study from r²SCAN's energies, in the same gap, has (+2/+1) at 3.19 eV; (+1/0) not settled.", "These further numbers aren't settled. By HSE06's own states, at +2 and +1, (+2/+1) lies 1.11 eV below the conduction-band bottom."], "on_the_method": {"known_error": "This sort of defect wasn't checked systematically, but donors' levels deeper than 0.1 eV were 0.3 eV from measured ones on average, and anion vacancies' 0.5 eV."}}, "run_times": {"this_property": ["Our DFT code, r²SCAN single point (9 atoms, 100 k-points): 7 s on 4 vCPUs (AMD EPYC).", "Our DFT code, HSE06 single point with band energies (9 atoms, 50 k-points, bands at 4 k-points): 43 s on 16 vCPUs (AMD EPYC).", "Our DFT code, r²SCAN single point with band energies (9 atoms, 162 k-points, bands at 4 k-points): 7 s on 4 vCPUs (AMD EPYC).", "Our DFT code, r²SCAN DFPT Γ-point phonons, permittivity and Born charges with their ground state (9 atoms, 100 k-points, further k-points of its own for the field's response): 17 s on 16 vCPUs (AMD EPYC).", "pydefect, finite-size charge corrections, 8 runs: 2 to 3 s each on 4 vCPUs (AMD EPYC), summing to 18 s.", "Its runs, timed or not, include those on the perfect crystal, and the semilocal search for the defect's structures."]}}